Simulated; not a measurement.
{"formula": "C12H10CdN6O3", "space_group": "P-1", "property": "Bader charges", "method": {"name": "r²SCAN+rVV10, with Bader's analysis of the density", "program": "our DFT code", "known_error": "In our tests on over 100 crystals, our DFT code's and VASP's mean charges of an element differed by 0.01 e in the median, and by about 0.3 e at most, in perchlorates, where our DFT code's match a calculation with all the electrons."}, "notes": ["Sites are numbered by element in the order of the structure's list, and are given only where an element's atoms differ by 0.05 e or more.", "A Bader charge is not an oxidation state: in a salt it's usually smaller, and in an alloy it also counts how the atoms share the space.", "Our own script averages the atoms' charges, and gives any maximum of the density on a bond between two like atoms of a non-metal or metalloid to those atoms.", "The remaining notes are on the crystal's structure and ground state.", "In a crystal of molecules, the gap in r²SCAN+rVV10 was typically 35 to 45% narrower than by G₀W₀ in our tests."], "values": {"mean_charges_e": {"Cd": 1.33, "C": 0.4, "O": -1.26, "N": -0.74, "H": 0.21}, "charges_of_unlike_sites_e": {"C1": -0.02, "C2": 0.53, "C3": -0.01, "C4": 0.55, "C5": -0.02, "C6": 0.54, "C7": 1.79, "C8": 1.01, "C9": -0.02, "C10": 0.55, "C11": -0.04, "C12": -0.03, "N1": -1.33, "N2": -0.78, "N3": -0.21, "N4": -1.34, "N5": -0.13, "N6": -0.69, "H1": 0.11, "H2": 0.09, "H3": 0.11, "H4": 0.11, "H5": 0.63, "H6": 0.07, "H7": 0.63, "H8": 0.12, "H9": 0.08, "H10": 0.12}, "mean_basin_volumes_Å3": {"Cd": 15.5, "C": 9.5, "O": 17.6, "N": 13.7, "H": 5.1}}, "structure": {"cell": {"a": 7.442, "b": 9.552, "c": 9.605, "alpha": 76.76, "beta": 90.02, "gamma": 74.07}, "sites": [["Cd", "2i", 0.0953, 0.267, 0.1304], ["C", "2i", 0.0361, 0.2064, 0.6096], ["C", "2i", 0.0748, 0.1931, 0.4703], ["C", "2i", 0.1002, 0.6691, 0.3712], ["C", "2i", 0.1482, 0.5815, 0.6253], ["C", "2i", 0.1966, 0.5622, 0.49], ["C", "2i", 0.2153, 0.0606, 0.4426], ["C", "2i", 0.2547, 0.8268, 0.9502], ["C", "2i", 0.2908, 0.6673, 0.0303], ["C", "2i", 0.2951, 0.9337, 0.552], ["C", "2i", 0.3858, 0.9495, 0.2756], ["C", "2i", 0.4254, 0.8127, 0.5195], ["C", "2i", 0.471, 0.82, 0.3784], ["O", "2i", 0.1001, 0.8865, 0.8784], ["O", "2i", 0.259, 0.1945, 0.9409], ["O", "2i", 0.3785, 0.8914, 0.9597], ["N", "2i", 0.0146, 0.7, 0.6443], ["N", "2i", 0.1728, 0.5881, 0.0146], ["N", "2i", 0.2426, 0.4556, 0.1049], ["N", "2i", 0.2626, 0.0667, 0.3071], ["N", "2i", 0.3975, 0.4543, 0.1731], ["N", "2i", 0.4309, 0.5866, 0.1279], ["H", "2i", 0.1088, 0.1211, 0.702], ["H", "2i", 0.1303, 0.6568, 0.2639], ["H", "2i", 0.2184, 0.5005, 0.722], ["H", "2i", 0.2547, 0.928, 0.661], ["H", "2i", 0.2754, 0.0892, 0.9386], ["H", "2i", 0.3061, 0.4654, 0.4774], ["H", "2i", 0.3886, 0.1941, 0.9624], ["H", "2i", 0.4168, 0.9606, 0.1645], ["H", "2i", 0.4311, 0.2712, 0.6549], ["H", "2i", 0.4879, 0.7149, 0.6055]], "relaxed_in": "r²SCAN+rVV10", "starting_structure": "a measured one from the Crystallography Open Database"}, "ground_state": {"method": "r²SCAN+rVV10", "program": "our DFT code", "energy_above_hull_meV_per_atom": 211, "magnetic_order": "none"}, "run_times": {"this_property": ["Our DFT code, r²SCAN+rVV10 single point with Bader charges (64 atoms, 60 k-points): 79 s on 16 vCPUs (Intel Xeon)."]}}